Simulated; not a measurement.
{"series": "HfO2 with 2 Er on cation sites and 1 anion vacancy, in a cell of 32 formula units, as a (111) film", "what_changes": "the strain", "about": "These values are gathered from the members' own records, and the series may have further members that aren't given here. A pair of members is compared in the methods that have both. The methods disagree on it if two put it in opposite orders, each by more than any stated margin, and it's otherwise too close to tell if one is within that margin. Signs are counted likewise. A percentage is null where the mean size is within the margin. Agreement between methods doesn't show that they're right.", "quantities": [{"quantity": "the monoclinic (P2₁/c) phase's energy over that of the polar phase in the film's named orientation, in meV per formula unit"}, {"quantity": "the tetragonal (P4₂/nmc) phase's energy over that of the polar phase in the film's named orientation, in meV per formula unit"}, {"quantity": "the best-oriented polar phase's energy over that of the polar phase in the film's named orientation, in meV per formula unit"}, {"quantity": "the polar phase's gap, in eV", "methods_and_checks": ["DFT, from structures that the learned potential PET-MAD proposed. Each semilocal functional has its own relaxations, and any other method is a single point on those of r²SCAN+rVV10. A film is a bulk cell, strained from its own composition's stress-free polar phase. The gap counts a defect's level. The nearest checks against measurements follow. The HSE06 gap, against a film of Hf0.5Zr0.5O2: 6% too high on 1 value (mark 10%). This met our marks."], "agreement": {"margin": 0.03, "all methods": {"on_each_pair's_order": {"agree": 3, "disagree": 0}}, "r²SCAN against r²SCAN+rVV10": {"on_each_pair's_order": {"agree": 3, "disagree": 0}, "mean_difference": 0.0867, "mean_absolute_difference_as_percent_of_the_mean_size": 2.3}, "PBEsol against r²SCAN+rVV10": {"on_each_pair's_order": {"agree": 3, "disagree": 0}, "mean_difference": -0.4, "mean_absolute_difference_as_percent_of_the_mean_size": 10.5}, "LDA against r²SCAN+rVV10": {"on_each_pair's_order": {"agree": 3, "disagree": 0}, "mean_difference": -0.443, "mean_absolute_difference_as_percent_of_the_mean_size": 11.6}, "HSE06 against r²SCAN+rVV10": {"on_each_pair's_order": {"agree": 3, "disagree": 0}, "mean_difference": 1.12, "mean_absolute_difference_as_percent_of_the_mean_size": 29.4}}}, {"quantity": "the barrier to uniform reversal by the tetragonal structure, in meV per formula unit"}, {"quantity": "the barrier to uniform reversal across the cation planes, in meV per formula unit"}, {"quantity": "the barrier on the lowest free path found, in meV per formula unit"}, {"quantity": "the polarisation that reverses by the tetragonal structure, in μC/cm²", "methods_and_checks": ["DFT, from structures that the learned potential PET-MAD proposed. Each semilocal functional has its own relaxations, and any other method is a single point on those of r²SCAN+rVV10. A film is a bulk cell, strained from its own composition's stress-free polar phase. The nearest checks against measurements follow, for r²SCAN+rVV10. The polarisation by the tetragonal route, against spontaneous ones inferred from Y-doped HfO2 films: 12% off on 3 values (mark 20%). This met our marks. That polarisation, against √3 times the remanent one of (111) HfO2 films with Ce, Y or Zr: 2.1 times as large on 5 values (mark 20%); the changes are 46% off; 2 of 2 go the right way. This missed our marks. A remanent value counts only the part of a film that is polar and switches."], "agreement": {"margin": 0.3, "all methods": {"on_each_pair's_order": {"agree": 3, "disagree": 0}}, "r²SCAN against r²SCAN+rVV10": {"on_each_pair's_order": {"agree": 3, "disagree": 0}, "mean_difference": -1.93, "mean_absolute_difference_as_percent_of_the_mean_size": 4.0}, "PBEsol against r²SCAN+rVV10": {"on_each_pair's_order": {"agree": 3, "disagree": 0}, "mean_difference": 0.333, "mean_absolute_difference_as_percent_of_the_mean_size": 0.7}, "LDA against r²SCAN+rVV10": {"on_each_pair's_order": {"agree": 3, "disagree": 0}, "mean_difference": 2.63, "mean_absolute_difference_as_percent_of_the_mean_size": 5.4}}}, {"quantity": "the polarisation that reverses across the cation planes, in μC/cm²", "methods_and_checks": ["DFT, from structures that the learned potential PET-MAD proposed. Each semilocal functional has its own relaxations, and any other method is a single point on those of r²SCAN+rVV10. A film is a bulk cell, strained from its own composition's stress-free polar phase. The nearest checks against measurements follow, for r²SCAN+rVV10. The polarisation by the tetragonal route, against spontaneous ones inferred from Y-doped HfO2 films: 12% off on 3 values (mark 20%). This met our marks. That polarisation, against √3 times the remanent one of (111) HfO2 films with Ce, Y or Zr: 2.1 times as large on 5 values (mark 20%); the changes are 46% off; 2 of 2 go the right way. This missed our marks. A remanent value counts only the part of a film that is polar and switches."], "agreement": {"margin": 0.3, "all methods": {"on_each_pair's_order": {"agree": 3, "disagree": 0}}, "r²SCAN against r²SCAN+rVV10": {"on_each_pair's_order": {"agree": 3, "disagree": 0}, "mean_difference": 1.3, "mean_absolute_difference_as_percent_of_the_mean_size": 1.9}, "PBEsol against r²SCAN+rVV10": {"on_each_pair's_order": {"agree": 3, "disagree": 0}, "mean_difference": -0.2, "mean_absolute_difference_as_percent_of_the_mean_size": 0.4}, "LDA against r²SCAN+rVV10": {"on_each_pair's_order": {"agree": 3, "disagree": 0}, "mean_difference": -0.433}}}]}